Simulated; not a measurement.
{"formula": "Ba2CoRuO6", "space_group": "I4/mmm", "property": "orbital make-up of the electronic states", "method": {"name": "r²SCAN+U (U = 2.3 eV on Co), with Löwdin's projections of the states", "program": "our DFT code", "known_error": "In our tests on eleven compounds of Cr to Ni, VASP's U, which acts on other orbitals than our DFT code's, gave the d states 1 to 9 points more of the valence edge, in one made the lowest empty state another band's, and moved the d states' centre up by up to 0.4 eV and the anion's p down by up to 0.6 in the five where those were compared, while another choice of orbitals often changes a share by 10 to 60% of itself."}, "notes": ["Our DFT code projects the states on free atoms' orbitals, made orthogonal by Löwdin's method, and our own script averages over energy, so counts and shares are approximate.", "A shell's centre is the mean energy of the middle 80% of its filled states, over all its element's atoms, and its marks are the means around their 10% and 90% points. Its count includes its share of the bonds, so a formally empty shell has one too.", "What a shell has below the lowest energy that is counted, as in the 2s bands of N, O and F, is left out, so its count can be short.", "Energies are from the Fermi level, and states are counted down to −12 eV, or −17 for Ba 5p. A shell may have gaps between its marks, so its centre is a mean and needn't be a level. Weight in a distant band can pull a mark far out, and the centre too.", "The U lowers the filled states of the shell that it acts on and raises the empty ones, so these figures depend on its size.", "Densities of states are of both spins, and are converged to about 5%, except beside narrow peaks and in dips. Those at the Fermi level are averaged over about 0.1 eV, so beside a steep edge they take in its tail.", "The rest of the states lies in shells that aren't named, such as most elements' outer s, or in no orbital, as between the atoms. Most metals' empty p shells aren't projected on, so their neighbours' counts and shares take in part of that weight.", "The empty d shell of Ba is projected on for the shares, and not for the counts.", "The d shell of Ba is wide enough to take in part of the neighbours' states, so its weight at the Fermi level can be too high.", "These states are calculated without spin–orbit coupling, which would split Ba 5p.", "The remaining notes are on the crystal's structure and ground state.", "r²SCAN+U can choose the wrong magnetic order, or give one to a crystal that really has none.", "With a U, an order of the d orbitals can distort a crystal far more than it really does."], "caution": "The crystal's structure or ground state is in some doubt; see the notes after the results.", "structure": {"cell": {"a": 5.756, "c": 7.836}, "sites": [["Ba", "4d", 0, 0.5, 0.25], ["Co", "2a", 0, 0, 0], ["Ru", "2b", 0, 0, 0.5], ["O", "4e", 0, 0, 0.2523], ["O", "8h", 0.2619, 0.2619, 0]], "relaxed_in": "r²SCAN+U (U = 2.3 eV on Co)", "starting_structure": "a calculated one from the Alexandria database"}, "values": {"filled_shells": {"Ba 5p": {"electrons_per_atom": 5.9, "centre_eV": -10.81, "lower_mark_eV": -11.2, "upper_mark_eV": -9.1}, "Co 3d": {"electrons_per_atom": 7.0, "centre_eV": -3.79, "lower_mark_eV": -6.2, "upper_mark_eV": -0.8}, "Ru 4d": {"electrons_per_atom": 5.6, "centre_eV": -4.52, "lower_mark_eV": -6.4, "upper_mark_eV": -0.4}, "O 2p": {"electrons_per_atom": 5.1, "centre_eV": -2.77, "lower_mark_eV": -5.8, "upper_mark_eV": -0.9}}, "states_at_the_fermi_level_per_eV_per_atom": 0.34, "mean_states_per_eV_per_atom_in_ranges_from_the_fermi_level": {"−1.5 to 0 eV": 0.7, "−0.3 to 0 eV": 0.56, "0 to 0.3 eV": 0.26, "0 to 1.5 eV": 0.26}, "shares_at_the_fermi_level_percent": {"O 2p": 51, "Ru 4d": 34, "Co 3d": 8, "Ba 5d": 4, "the rest": 3}, "states_at_the_fermi_level_per_eV_per_atom_of_its_element": {"Ba 5d": 0.062, "Co 3d": 0.29, "Ru 4d": 1.18, "O 2p": 0.29}}, "ground_state": {"method": "r²SCAN+U", "program": "our DFT code", "energy_above_hull_meV_per_atom": 38, "magnetic_order": "antiferromagnetic"}, "notes_on_the_results": {"notes": ["Within 1.5 eV of the Fermi level the density of states, per eV and atom and averaged over about 0.1 eV, is highest (1.28) at the lower end of that range. Unaveraged, it is under 0.002, as in a gap or a very light band, from about +0.52 to +0.82 eV.", "The remaining notes are on the crystal's structure and ground state.", "The crystal's relaxation began in space group Fm-3m with 10 atoms in the primitive cell, and didn't keep that symmetry.", "The crystal lies 38 meV per atom above another structure of this formula, one from our own calculations in space group C2/m.", "Against the structure on which the magnetic orders were first compared, the lowest one's relaxation strains the crystal by up to 2.7% and shifts atoms by up to 0.06 Å.", "The electrons with a U may settle in several states, and this is the lowest that a search found in this cell.", "The crystal comes out as a metal with its U, which suits insulators: a U favours moments, and an order of charges or orbitals that would open a gap can be missed.", "The ground state leaves out spin–orbit coupling, which is strong on Ru, and can change or remove the moments, and with them the order and any gap."]}, "run_times": {"this_property": ["Our DFT code, r²SCAN+U single point with density of states, 2 runs (20 atoms, 180 k-points, 1,296-point k-mesh for the density of states, spin-polarised): 86 s to 3.1 min each on 16 vCPUs.", "Of these, the runs added for the analysis of the shells (methods run: r²SCAN+U) used 23 vCPU-minutes.", "Of these, the runs added for the analysis of the Fermi level (methods run: r²SCAN+U) used 49 vCPU-minutes.", "A calculation may also rest on runs that weren't added for it."]}}